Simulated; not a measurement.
{"formula": "Ca2GeS4", "space_group": "P2_1", "property": "band gap", "method": {"name": "HSE06, without phonons or spin–orbit coupling, but for the values that name the coupling", "program": "dft", "known_error": "In our tests on 150 semiconductors to which it gave 1 to 4 eV, HSE06 missed the measured gap by 0.3 eV on average, and was up to about 1 eV too narrow in ionic ones."}, "caution": "The crystal's structure or ground state is in some doubt; see the notes after the results.", "values": {"band_gap_eV": 3.53, "gap_type": "direct", "valence_top_at": "Γ", "conduction_bottom_at": "Γ", "least_direct_gap_eV": 3.53, "band_gap_with_spin_orbit_eV": 3.53}, "structure": {"cell": {"a": 6.539, "b": 6.745, "c": 7.68, "beta": 107.41}, "sites": [["Ca", "2a", 0.2194, 0, 0.0525], ["Ca", "2a", 0.2513, 0.0196, 0.5621], ["Ge", "2a", 0.241, 0.4651, 0.8083], ["S", "2a", 0.0112, 0.7327, 0.2608], ["S", "2a", 0.0338, 0.7311, 0.7533], ["S", "2a", 0.4304, 0.4073, 0.0927], ["S", "2a", 0.44, 0.4196, 0.6246]], "relaxed_in": "r²SCAN", "starting_structure": "a calculated one from the Open Quantum Materials Database"}, "ground_state": {"method": "r²SCAN", "program": "dft", "energy_above_hull_meV_per_atom": 58, "band_gap_eV": 2.85, "magnetic_order": "none"}, "notes_on_the_results": {"notes": ["Spin–orbit coupling doesn't change the gap in r²SCAN on this structure, and so is taken not to change HSE06's.", "The remaining notes are on the crystal's structure and ground state.", "The crystal lies 58 meV per atom above another structure of this formula, one from the Materials Project in space group Pnma."]}, "run_times": {"this_property": ["HSE06 single point with band energies (14 atoms, 30 k-points, bands at 5 k-points): 20 s on 16 vCPUs (AMD EPYC).", "r²SCAN+SOC single point with band energies (14 atoms, 30 k-points, with a search for the band edges over many further k-points): 68 s on 16 vCPUs (AMD EPYC).", "Together these used 23 vCPU-minutes.", "Of these, the runs added for a study of the band edges with spin–orbit coupling (methods run: r²SCAN+SOC) used 18 vCPU-minutes.", "A calculation may also rest on runs that weren't added for it."]}}